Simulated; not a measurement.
{"material": "amorphous SiO₂/largely crystalline HfO₂ with an oxide layer of 50% Ba and 50% In", "family": "dipole layers between amorphous silica and largely crystalline hafnia", "design": {"dopant": "In", "codopant": "Ba", "share": 50}, "added_cations_1e14_per_cm2": {"Ba": 3.63, "In": 3.63}, "method": "Learned potentials made this structure. NEP89 quenched the two films, and PET-MAD relaxed them, and then, with every mass set to 25 u, melted the middle of the stack at 5000 K, held it at 3200 K for 4.5 ps, cooled it to 1400 K in 9 ps and then to 100 K, and relaxed it. r²SCAN at 500 eV (PAW, Γ point, dipole correction) then relaxed it for up to 12 steps, towards 0.12 eV/Å. Atoms tagged 0 stayed where the potentials put them, and those tagged 2 moved as one body. The undoped stacks' and crystalline oxides' values were calculated beforehand in the DFT code, with the same PAW files. A threshold shift is the vacuum step of a blank, which is the same stack with a layer of HfO₂, less this stack's.", "check_against_measurements": "This method missed its check: for six elements, differences between mean shifts were 0.32 V off, where 0.25 was allowed and predicting no change gives 0.44. That supports a large change's direction, and not its size. The other quantities are unchecked. No measured shift was compared for Ba. No measured shift was compared for In.", "limits": "There is no silicon channel, gate metal or fixed charge, and the layer was put at the interface by hand. The potentials have no explicit long-range electrostatics. PET-MAD's energies favour large dipoles more than r²SCAN's do, so it probably exaggerates differences between layers. The slab's free faces can set its gap. The melt's height is fixed by an assumed volume for each oxide, which the added thickness mostly repeats.", "note": "This is one small glass. Its step scatters from glass to glass by 0.6 to 1.2 V, depending on the layer, so only the mean of many is a prediction. A state's shares are as the DFT code divides it among the atoms, and another division would give other shares.", "zero_of_the_shifts": "The blank only adds HfO₂ to HfO₂, which should shift nothing, yet its vacuum step lies 0.26 ± 0.05 V from that of the stack with no layer, for an unknown cause. So the zero of these shifts is unsure by about that much, and those from the blank were mostly more negative than the measured ones.", "threshold_shift_of_all_cells_V": {"mean": -0.942, "standard_error": 0.076, "cells": 127, "mean_from_the_stack_with_no_layer": -0.672}, "r2SCAN": {"vacuum_step_hafnia_less_silica_eV": 0.112, "slab_gap_eV": 2.91, "highest_filled_state_shares": {"O": 0.96, "Si": 0.0, "Hf": 0.04, "In": 0.0, "Ba": 0.0}, "lowest_empty_state_shares": {"O": 0.54, "Si": 0.02, "Hf": 0.04, "In": 0.38, "Ba": 0.02}, "threshold_shift_V": -1.501, "largest_force_left_eV_per_angstrom": 0.092, "dopants": {"Ba": {"effective_coordination_number": 5.27, "oxygen_bond_angstrom": 2.672, "share_of_its_oxygens_on_Si": 0.5, "share_of_its_oxygens_on_Hf": 0.55}, "In": {"effective_coordination_number": 4.34, "oxygen_bond_angstrom": 2.093, "share_of_its_oxygens_on_Si": 0.35, "share_of_its_oxygens_on_Hf": 0.71}}, "Si_O_Si_bridges": 44, "oxygens_on_one_Si": 8, "O_O_bonds": 0}, "structure_from_the_learned_potentials": {"cell_angstrom": [10.5, 10.5, 29.0], "elements": "O O O Si O O Si Si O O O O O O Si O O Si Si O O O Si O O Si Si Si Si O O O Si Si O O O O O O O O O Si O Si O O O O O O Si Si Si O Si O Si O Si O O Si O Si Si O O O O O O O Hf O O O Hf O O O Hf O O O O Hf Hf Hf O Hf Hf Hf O Hf Hf O Hf O Hf Hf O O O Hf Hf O O O O O Hf O O O Hf O O O Hf Hf O Hf O Hf Hf O O O O O O O O O Hf O O O O O O O In Ba O In O Ba In O O Ba O O O O In O Ba O", "tags": "001010111011001110000110000011110101011110001100110011000111111100001100212122211211121222112121112111212212211112122212222121111112221122221212111111111111111111", "positions_angstrom": [[1.993, 1.491, 8.676], [4.124, 2.274, 7.279], [3.861, 7.538, 11.386], [9.264, 4.665, 5.755], [8.728, 8.844, 9.783], [5.684, 2.677, 5.248], [4.796, 9.632, 9.231], [3.032, 3.021, 11.266], [8.301, 0.844, 10.212], [8.797, 4.752, 7.309], [6.763, 7.8, 11.472], [0.378, 5.904, 9.64], [2.145, 7.383, 7.739], [10.11, 0.345, 8.431], [6.19, 4.378, 10.415], [9.34, 7.179, 11.644], [3.3, 3.437, 9.655], [0.971, 0.713, 7.668], [4.201, 2.12, 5.673], [4.209, 0.537, 5.311], [8.827, 8.846, 5.764], [3.898, 1.609, 11.519], [8.624, 10.343, 9.064], [0.707, 1.694, 6.386], [6.186, 9.282, 5.744], [2.077, 8.446, 6.506], [9.853, 7.606, 6.074], [4.667, 9.713, 6.132], [5.446, 1.438, 11.088], [0.284, 9.231, 13.824], [5.288, 5.682, 10.728], [7.34, 4.343, 11.556], [0.854, 7.152, 8.704], [8.727, 3.545, 11.233], [7.365, 2.613, 7.378], [3.716, 4.106, 12.243], [4.688, 10.034, 7.72], [3.312, 9.616, 9.865], [1.234, 6.278, 12.206], [1.297, 8.145, 10.004], [2.205, 9.348, 12.185], [10.065, 7.369, 7.7], [2.804, 2.816, 5.1], [7.881, 3.848, 8.296], [5.637, 0.184, 10.081], [7.969, 0.826, 12.622], [1.689, 9.894, 7.111], [1.978, 3.761, 7.377], [9.851, 4.601, 11.709], [6.693, 4.741, 8.908], [3.549, 8.567, 5.831], [7.71, 10.076, 7.768], [1.897, 9.117, 13.801], [10.49, 6.015, 11.241], [2.926, 2.761, 8.246], [8.186, 3.61, 5.081], [1.425, 3.113, 5.992], [5.369, 8.107, 9.342], [8.303, 8.407, 11.287], [8.42, 9.73, 12.269], [5.419, 7.277, 10.722], [8.881, 2.2, 12.181], [6.405, 1.147, 12.355], [2.627, 8.562, 10.854], [9.304, 6.249, 5.338], [7.235, 2.443, 5.756], [7.643, 9.903, 6.157], [7.726, 0.898, 5.465], [8.791, 3.396, 9.597], [6.899, 1.459, 20.031], [0.268, 4.088, 5.421], [0.856, 7.983, 5.523], [8.282, 4.842, 23.866], [4.063, 8.323, 20.348], [1.738, 3.089, 23.49], [1.516, 2.741, 11.581], [8.28, 1.342, 23.862], [0.267, 10.09, 22.105], [9.653, 8.339, 22.391], [1.765, 10.412, 17.897], [1.591, 5.409, 16.433], [0.265, 3.091, 22.103], [3.147, 6.78, 16.146], [1.739, 8.185, 16.649], [6.951, 10.256, 18.208], [2.99, 10.097, 21.907], [4.121, 4.903, 20.304], [1.739, 10.09, 23.492], [1.739, 6.588, 23.486], [6.99, 6.59, 23.494], [4.41, 3.221, 18.276], [2.888, 3.165, 19.676], [4.405, 8.342, 22.388], [2.894, 10.063, 19.782], [3.033, 8.342, 23.858], [8.188, 10.278, 19.766], [8.374, 6.38, 19.732], [8.905, 8.332, 20.151], [6.986, 3.089, 23.491], [8.223, 0.818, 14.245], [8.107, 3.075, 19.796], [0.377, 4.729, 17.885], [0.59, 1.341, 23.918], [4.372, 8.412, 15.982], [3.033, 4.839, 23.856], [9.653, 1.34, 22.391], [0.371, 1.389, 18.524], [5.842, 8.344, 23.919], [5.515, 3.089, 22.1], [1.723, 5.016, 19.456], [6.987, 6.507, 18.278], [1.625, 8.257, 19.529], [3.339, 9.999, 16.546], [2.992, 6.592, 21.902], [9.472, 1.368, 20.241], [5.517, 6.592, 22.104], [4.4, 1.339, 22.391], [0.592, 4.843, 23.916], [3.906, 5.479, 14.816], [8.241, 10.09, 21.907], [6.988, 10.09, 23.49], [9.651, 4.84, 22.391], [8.283, 8.34, 23.864], [5.492, 1.275, 18.418], [0.592, 8.337, 23.917], [2.948, 6.669, 19.808], [0.254, 8.461, 17.963], [2.511, 10.319, 14.683], [9.985, 6.583, 18.299], [2.42, 7.608, 14.154], [9.429, 8.532, 16.284], [8.24, 6.59, 21.908], [0.267, 6.589, 22.096], [5.841, 4.84, 23.915], [4.197, 1.364, 20.141], [1.667, 2.955, 17.935], [4.404, 4.84, 22.386], [5.839, 1.339, 23.917], [2.986, 3.086, 21.903], [3.032, 1.342, 23.866], [7.0, 4.704, 20.026], [8.237, 3.094, 21.906], [1.711, 1.39, 20.018], [5.519, 10.091, 22.098], [9.728, 10.283, 15.236], [0.482, 0.698, 11.132], [10.192, 1.421, 16.357], [5.518, 5.006, 18.628], [9.524, 4.571, 16.154], [10.288, 6.542, 14.689], [3.153, 5.923, 12.931], [5.769, 2.827, 10.316], [9.625, 3.081, 18.369], [3.112, 3.078, 15.641], [4.53, 1.108, 16.48], [9.747, 10.152, 18.454], [7.024, 2.756, 17.75], [4.298, 9.998, 18.393], [8.612, 2.788, 16.434], [9.499, 4.787, 20.265], [6.788, 8.355, 16.662], [3.935, 6.358, 17.993]]}, "structure_after_r2SCAN": {"cell_angstrom": [10.5, 10.5, 29.0], "elements": "O O O Si O O Si Si O O O O O O Si O O Si Si O O O Si O O Si Si Si Si O O O Si Si O O O O O O O O O Si O Si O O O O O O Si Si Si O Si O Si O Si O O Si O Si Si O O O O O O O Hf O O O Hf O O O Hf O O O O Hf Hf Hf O Hf Hf Hf O Hf Hf O Hf O Hf Hf O O O Hf Hf O O O O O Hf O O O Hf O O O Hf Hf O Hf O Hf Hf O O O O O O O O O Hf O O O O O O O In Ba O In O Ba In O O Ba O O O O In O Ba O", "tags": "001010111011001110000110000011110101011110001100110011000111111100001100212122211211121222112121112111212212211112122212222121111112221122221212111111111111111111", "positions_angstrom": [[1.993, 1.491, 8.676], [4.124, 2.274, 7.279], [3.847, 7.569, 11.35], [9.264, 4.665, 5.755], [8.716, 8.883, 9.802], [5.684, 2.677, 5.248], [4.796, 9.644, 9.23], [2.99, 3.062, 11.235], [8.267, 0.891, 10.168], [8.797, 4.752, 7.309], [6.737, 7.816, 11.488], [0.357, 5.915, 9.637], [2.145, 7.383, 7.739], [10.11, 0.345, 8.431], [6.169, 4.394, 10.392], [9.312, 7.222, 11.639], [3.309, 3.47, 9.631], [0.971, 0.713, 7.668], [4.201, 2.12, 5.673], [4.209, 0.537, 5.311], [8.827, 8.846, 5.764], [3.851, 1.647, 11.487], [8.618, 10.367, 9.058], [0.707, 1.694, 6.386], [6.186, 9.282, 5.744], [2.077, 8.446, 6.506], [9.853, 7.606, 6.074], [4.667, 9.713, 6.132], [5.403, 1.47, 11.083], [0.239, 9.404, 13.666], [5.274, 5.705, 10.698], [7.31, 4.376, 11.541], [0.854, 7.152, 8.704], [8.7, 3.577, 11.235], [7.365, 2.613, 7.378], [3.656, 4.148, 12.219], [4.688, 10.034, 7.72], [3.296, 9.615, 9.802], [1.21, 6.323, 12.164], [1.277, 8.163, 9.981], [2.217, 9.429, 12.112], [10.065, 7.369, 7.7], [2.804, 2.816, 5.1], [7.881, 3.848, 8.296], [5.61, 0.196, 10.102], [7.904, 0.88, 12.658], [1.689, 9.894, 7.111], [1.978, 3.761, 7.377], [9.811, 4.641, 11.716], [6.683, 4.746, 8.885], [3.549, 8.567, 5.831], [7.71, 10.076, 7.768], [1.848, 9.232, 13.718], [10.453, 6.046, 11.234], [2.926, 2.761, 8.246], [8.186, 3.61, 5.081], [1.425, 3.113, 5.992], [5.387, 8.126, 9.332], [8.269, 8.452, 11.298], [8.32, 9.781, 12.27], [5.406, 7.296, 10.711], [8.823, 2.228, 12.17], [6.346, 1.204, 12.365], [2.613, 8.594, 10.816], [9.304, 6.249, 5.338], [7.235, 2.443, 5.756], [7.643, 9.903, 6.157], [7.726, 0.898, 5.465], [8.783, 3.424, 9.601], [6.898, 1.596, 19.879], [0.268, 4.088, 5.421], [0.856, 7.983, 5.523], [8.288, 4.984, 23.7], [4.08, 8.46, 20.176], [1.744, 3.232, 23.324], [1.46, 2.801, 11.482], [8.286, 1.485, 23.696], [0.272, 10.233, 21.938], [9.659, 8.482, 22.225], [1.78, 10.557, 17.77], [1.591, 5.528, 16.285], [0.27, 3.234, 21.937], [3.121, 6.927, 16.036], [1.712, 8.314, 16.56], [6.972, 10.41, 18.031], [2.995, 10.24, 21.741], [4.138, 5.048, 20.138], [1.745, 10.233, 23.326], [1.745, 6.731, 23.32], [6.995, 6.732, 23.328], [4.415, 3.365, 18.11], [2.904, 3.309, 19.524], [4.411, 8.484, 22.222], [2.91, 10.204, 19.629], [3.039, 8.484, 23.692], [8.197, 10.422, 19.598], [8.377, 6.518, 19.562], [8.943, 8.474, 19.95], [6.992, 3.232, 23.324], [8.169, 0.89, 14.264], [8.103, 3.213, 19.639], [0.382, 4.835, 17.749], [0.596, 1.483, 23.752], [4.334, 8.556, 15.819], [3.039, 4.982, 23.69], [9.658, 1.483, 22.225], [0.39, 1.529, 18.39], [5.848, 8.486, 23.752], [5.521, 3.231, 21.934], [1.731, 5.157, 19.305], [6.988, 6.67, 18.113], [1.621, 8.403, 19.407], [3.34, 10.149, 16.418], [2.997, 6.734, 21.736], [9.475, 1.504, 20.077], [5.523, 6.734, 21.938], [4.406, 1.482, 22.224], [0.598, 4.985, 23.75], [3.966, 5.642, 14.719], [8.246, 10.233, 21.741], [6.994, 10.233, 23.324], [9.657, 4.983, 22.225], [8.289, 8.483, 23.698], [5.51, 1.413, 18.264], [0.598, 8.48, 23.751], [2.946, 6.815, 19.667], [0.227, 8.583, 17.874], [2.454, 10.448, 14.576], [9.991, 6.695, 18.136], [2.343, 7.717, 14.071], [9.412, 8.631, 16.166], [8.245, 6.733, 21.742], [0.273, 6.732, 21.93], [5.847, 4.982, 23.749], [4.208, 1.507, 19.97], [1.679, 3.095, 17.796], [4.41, 4.982, 22.22], [5.845, 1.482, 23.751], [2.992, 3.228, 21.737], [3.038, 1.484, 23.7], [7.003, 4.844, 19.849], [8.243, 3.236, 21.74], [1.718, 1.537, 19.884], [5.525, 10.234, 21.932], [9.763, 10.396, 15.194], [0.424, 0.718, 11.172], [10.258, 1.579, 16.2], [5.524, 5.151, 18.456], [9.527, 4.666, 16.017], [10.216, 6.632, 14.644], [3.115, 5.991, 12.889], [5.757, 2.843, 10.3], [9.623, 3.202, 18.212], [3.149, 3.228, 15.548], [4.542, 1.234, 16.32], [9.743, 10.308, 18.269], [7.023, 2.892, 17.592], [4.321, 10.127, 18.239], [8.612, 2.878, 16.278], [9.498, 4.925, 20.088], [6.739, 8.519, 16.489], [3.934, 6.508, 17.851]]}, "run_times": ["melt and quench of 2 cells with the learned potential PET-MAD, 64 runs (162 atoms): 2,210 to 11,181 s each on 4 vCPUs (AMD EPYC, Intel Xeon).", "r²SCAN relaxation, 127 runs (162 atoms): 112 to 1,257 s each on 16 vCPUs (AMD EPYC, Intel Xeon).", "HSE06 single point, 4 runs (162 atoms): 539 to 985 s each on 16 vCPUs (AMD EPYC, Intel Xeon)."]}